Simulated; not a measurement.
{"property": "adsorption energy", "adsorbate": "SiF4", "adsorbate_name": "silicon tetrafluoride", "adsorbate_formula": "F4Si", "surface": "dried amorphous SiO₂, with strained, exposed Si and 1.4 free OH per nm²", "series": ["Adsorption of the compounds SiX4 on dried amorphous SiO₂, with strained, exposed Si and 1.4 free OH per nm², changing the ligands", "Adsorption of the compounds MF4 on dried amorphous SiO₂, with strained, exposed Si and 1.4 free OH per nm², changing the central atom M", "Adsorption of SiF4 on amorphous SiO₂, changing how the surface is ended"], "definition": "The energy of the slab with one adsorbate, less those of the relaxed clean slab and the free adsorbate, so that a negative one means binding. It has no zero-point, thermal or spin–orbit term.", "method": "Plane-wave PAW DFT, with a dipole correction and Gaussian smearing of 0.01 eV, extrapolated to none. r²SCAN+rVV10 relaxed the slabs at a cutoff of 570 eV with the Γ point. rev-vdW-DF2, RPBE-D3, HSE06-D3 and ωB97M-V are self-consistent single points on those structures, at 510 eV (570 for ωB97M-V). D3 is the dftd3 library's, with zero damping for RPBE and Becke–Johnson damping for HSE06. The free adsorbate is in a box, at Γ. The DFT code's cutoffs are the middle of a smooth edge, and its single points have its search for lower electronic states. The slab's runs have no spin, and that with the adsorbate was tested for a magnetic state.", "slab": "The slab was cut from a glass that the learned potential PET-MAD-S 1.6 quenched from the melt, and that r²SCAN+rVV10 relaxed to zero stress. Its lower part is held, and the cut bonds there are capped with H or OH. That potential chose which silanols to condense, and annealed the top, and r²SCAN+rVV10 then chose among several forms. Its cell has 58 O, 29 Si and 8 H, and one adsorbate on one side, which is 0.69 per nm².", "search": "The learned potential PET-MAD with D3 and another learned potential proposed poses from 208 starts and 48 further moves. DFT took a few steps in 13 trials, and went on to relax 6. The search was for the whole molecule, and didn't look for its reactions, whose products may lie much lower. Starts were put in contact, so a barrier may lie between the gas and a structure here.", "known_errors": "Against 14 measured energies of small molecules on hydroxylated silica, r²SCAN+rVV10 failed our check. It missed them by 0.51 eV on average (95% of their mean), mostly binding too strongly, and changes between like cases by 0.30 eV (326%). The other methods' errors in the energies were 83% in rev-vdW-DF2, 78% in RPBE-D3, 101% in HSE06-D3 and 93% in ωB97M-V. All but one of those cases set a powder against the best site of a small patch of glass, which has deep hollows and strained Si. They leave out additions across a Si–O bond, by a rule made after the first results. On quartz, the one crystal, r²SCAN+rVV10's error was 5%. None of those adsorbates had F or Si. In 76 adsorptions of molecules on silicon and, less often, its oxide and nitride, mostly weak ones, the mean differences from our values corrected to CCSD(T) were 8% (0.05 eV) for r²SCAN+rVV10, 10% for rev-vdW-DF2, 12% for ωB97M-V, 15% for RPBE-D3 and 17% for HSE06-D3. In 70 random cases, two searches that were at least as thorough as this one differed by over 0.05 eV in five (by up to 1.2 eV, or about 50%), and in a sixth only one of them found a minimum with the molecule whole. So a lower structure is missed in a few per cent or more. In 25 cases, 1.3 to 2 times the area moved the energy by 0.02 eV on average (1%), and 0.19 at most. In 27 cases on nine crystalline faces, a slab half as thick again moved it by 0.01 eV on average (1%) and 0.08 at most, but on rutile TiO₂(110) the thickness moved it by up to 0.3 eV (12%). ", "notes": ["This is one patch of 1.5 nm² of one glass, whose sites differ from each other and from other patches'. It has strained small rings, and hollows about 5 Å deep. Its two silanols are a vicinal pair, with no hydrogen bond. One top Si is strongly flattened, and may be unusually reactive.", "The energies here count from a higher, metastable form."], "adsorption_energy_eV": {"r²SCAN+rVV10": -0.55, "rev-vdW-DF2": -0.35, "RPBE-D3": -0.27, "HSE06-D3": -0.46, "ωB97M-V": -0.52}, "lower_product_from_another_start": {"about": "So in r²SCAN+rVV10 the whole adsorbate is at best metastable. The barrier to this wasn't calculated and may be high, and other products may lie lower.", "binding": "It is split into F3Si (bonded to the surface's O) and F (bonded to the surface's Si). Within the adsorbate 1 Si–F bond opened. Within the slab 1 Si–O bond opened."}, "log10_of_the_desorption_rate_per_s": {"about": "Only an estimate, which takes the binding energy for the barrier. Its prefactor of 1e16 per second is assumed, and could be off by two or three powers of ten. Each 0.1 eV of error in the energy is about another, and r²SCAN+rVV10 mostly binds too strongly, so the true rate is probably higher, and may lie outside the range. A reaction may come first.", "150 °C": {"r²SCAN+rVV10": 9, "range_over_the_functionals": [9, 13]}, "300 °C": {"r²SCAN+rVV10": 11, "range_over_the_functionals": [11, 14]}}, "in_r²SCAN+rVV10": {"geometry": {"about": "A bond here is a distance within 0.4 Å of the sum of two covalent radii, or 0.3 Å with H.", "binding": "No atom of it is within bonding distance of the surface, and it has no ordinary hydrogen bond.", "pair_that_comes_nearest_to_a_bond_ang": {"adsorbate Si to surface O": 2.85}, "height_of_its_lowest_F_over_the_outermost_O_ang": -0.94, "its_most_changed_bonds_free_and_adsorbed_ang": {"Si–F": [[1.559, 1.571], [1.559, 1.563], [1.559, 1.562], [1.559, 1.559]]}, "largest_move_in_the_slab_but_for_H_ang": {"O": 0.22}, "shortest_distance_to_its_periodic_images_ang": 9.66}, "parts_of_the_energy_eV": {"straining_the_slab": 0.01, "straining_the_adsorbate": 0.03, "joining_the_two_in_those_shapes": -0.59}, "rVV10's_term_within_the_whole_eV": -0.26, "bader_charges_e": {"net_on_the_adsorbate's_atoms": -0.03}, "dipole_of_the_free_adsorbate_debye": 0.0, "shift_of_the_vacuum_level_on_adsorption_eV": -0.01, "vibrations": {"about": "Harmonic and unscaled. The slab is fixed. Modes against the surface are rough, and those under 100 cm⁻¹ aren't listed.", "free_per_cm": [1028, 1026, 1025, 790, 381, 380, 380, 260, 259], "adsorbed_per_cm": [1024, 1014, 972, 777, 381, 376, 362, 273, 270, 132, 101], "change_of_zero_point_energy_on_adsorption_eV": 0.02}, "other_relaxed_structures": [{"binding": "No atom of it is within bonding distance of the surface, and it has no ordinary hydrogen bond.", "energy_from_the_same_zero_eV": -0.48}, {"binding": "No atom of it is within bonding distance of the surface. It accepts 1 hydrogen bond. Within the slab 1 Si–O bond formed.", "energy_from_the_same_zero_eV": -0.4}], "structure": {"about": "In Å, from the slab's nearest atom, with z along the outward normal.", "cell_ang": [[12.048, 0.0, 0.0], [-0.184, 12.041, 0.0], [0.0, 0.0, 27.0]], "adsorbate": ["Si 1.14 2.53 0.63", "F -0.41 2.69 0.69", "F 1.66 1.52 1.70", "F 1.63 2.14 -0.80", "F 1.75 3.92 1.02"], "nearest_atoms_of_the_slab": ["O 0.00 0.00 0.00", "O 2.86 4.60 -1.48", "H -0.96 -0.07 0.00", "O 0.29 4.95 -1.28", "O 2.41 -0.70 -0.48", "Si 1.74 5.82 -1.37", "O -2.56 4.41 -0.73", "O 1.61 1.23 -3.82", "O 0.55 3.57 -3.51", "Si 0.87 -1.08 -0.84", "O 4.71 1.02 -0.23", "O 1.21 7.04 -0.35", "Si -1.34 5.35 -1.32", "Si 3.93 4.00 -2.60", "Si 4.01 -0.43 -0.64", "O 4.86 2.81 -2.03", "O 0.65 -0.88 -2.45", "Si 1.71 2.76 -4.32", "O -0.96 1.10 -3.07", "Si 0.33 0.25 -3.58", "O 3.12 3.40 -3.88"]}}, "orbital_levels_from_the_vacuum_eV": {"about": "A thin slab's edges differ from a thick crystal's, and may be those of either face. An empty level within 1.2 eV of the vacuum is left out.", "r²SCAN+rVV10": {"clean_slab_over_the_whole_zone": {"highest_filled": -8.0, "lowest_empty": -2.19}, "free_adsorbate": {"highest_filled": -11.15}, "with_the_adsorbate_on_the_mesh": {"highest_filled": -8.0, "lowest_empty": -2.19, "shares_of_those_on_the_adsorbate": [0.0, 0.05]}}, "HSE06": {"clean_slab_over_the_whole_zone": {"highest_filled": -8.93, "lowest_empty": -2.01}, "free_adsorbate": {"highest_filled": -12.4}, "with_the_adsorbate_on_the_mesh": {"highest_filled": -8.93, "lowest_empty": -1.99, "shares_of_those_on_the_adsorbate": [0.0, 0.06]}}}, "runs_below": "They are those on the slab with its adsorbate, and any that ran out of memory. The references' had like inputs, and are left out with their warnings. The first steps were stopped after six on purpose, which the DFT code can call a failure.", "run_times": ["relaxations with a learned potential, and not DFT (100 atoms): 29 s on one shared H100.", "search for poses with the learned potential PET-MAD-S 1.6.0 and D3 (100 atoms): 843 s on 16 vCPUs (Intel Xeon).", "r²SCAN+rVV10 first steps from several poses in the DFT code, 4 runs (100 atoms): 105 to 366 s each on 8 vCPUs (AMD EPYC, Intel Xeon).", "r²SCAN+rVV10 relaxation, 3 runs (100 atoms): 28 to 74 s each on 8 vCPUs (AMD EPYC, Intel Xeon).", "r²SCAN+rVV10 forces at displaced structures, for vibrations, in the DFT code (100 atoms): 844 s on 8 vCPUs (AMD EPYC).", "r²SCAN+rVV10 single point, 4 runs (100 atoms): 81 to 128 s each on 8 vCPUs (AMD EPYC, Intel Xeon).", "rev-vdW-DF2 and RPBE single points, 2 runs (100 atoms): 22 to 44 s each on 8 vCPUs (AMD EPYC, Intel Xeon).", "HSE06 single point, 2 runs (100 atoms): 184 to 435 s each on 8 vCPUs (AMD EPYC, Intel Xeon).", "ωB97M-V single point, 2 runs (100 atoms): 527 to 614 s each on 8 vCPUs (AMD EPYC)."]}